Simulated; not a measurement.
{"formula": "Ga3PTe3", "space_group": "Cm", "property": "band gap", "method": {"name": "HSE06, without phonons or spin–orbit coupling, but for the values that name the coupling", "program": "dft"}, "notes": ["The change that spin–orbit coupling makes to the gap is from HSE06 made self-consistent with it.", "In our tests on 16 gaps under 4 eV, HSE06 with the coupling was 0.2 eV narrower than measured on average, and it can be 1 eV narrower in an ionic crystal."], "caution": "Some of these results are doubtful; see the notes after them.", "values": {"band_gap_eV": 0.44, "gap_type": "direct", "valence_top_at": "Γ", "conduction_bottom_at": "Γ", "least_direct_gap_eV": 0.44, "band_gap_with_spin_orbit_eV": 0.35, "least_direct_gap_with_spin_orbit_eV": 0.35}, "structure": {"cell": {"a": 13.499, "b": 4.046, "c": 7.1, "beta": 99.13}, "sites": [["Ga", "2a", 0, 0, 0], ["Ga", "2a", 0.2455, 0, 0.7589], ["Ga", "2a", 0.4991, 0, 0.5454], ["P", "2a", 0.0657, 0, 0.7087], ["Te", "2a", 0.3092, 0, 0.4418], ["Te", "2a", 0.5778, 0, 0.2153], ["Te", "2a", 0.8051, 0, 0.9905]], "relaxed_in": "r²SCAN+rVV10", "starting_structure": "a calculated one, made by putting other elements into a structure from the Materials Project or the Crystallography Open Database and relaxing it with the learned potential PET-OMat"}, "ground_state": {"method": "r²SCAN+rVV10", "program": "dft", "energy_above_hull_meV_per_atom": 43, "band_gap_eV": 0.05, "band_gap_with_spin_orbit_eV": 0.0, "magnetic_order": "none"}, "notes_on_the_results": {"notes": ["In so narrow a gap the coupling may have inverted the bands, which this calculation doesn't check.", "The remaining notes are on the crystal's structure and ground state.", "Another structure of this formula, one built by analogy in space group Pmn2_1, lies 9 meV per atom below the crystal."], "on_the_method": {"known_error": "In our tests on 27 semiconductors to which it gave under 1 eV, HSE06 missed the measured gap by 0.2 eV on average."}}, "run_times": {"this_property": ["HSE06 single point with band energies, 4 runs (7 atoms): from 22 s (80 k-points, bands at 1 k-point) to 52 s (80 k-points, bands at 5 k-points) on 16 vCPUs, summing to 2.1 min.", "HSE06+SOC single point (7 atoms, 48 k-points): 70 s on 16 vCPUs (AMD EPYC).", "HSE06+SOC single point with band energies, 2 runs (7 atoms, 48 k-points, bands at 5 k-points): 3.8 to 4.0 min each on 16 vCPUs.", "Together these used 3.0 vCPU-hours."]}}